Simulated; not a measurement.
{"formula": "Rb2TlNp2O7", "space_group": "P-1", "property": "magnetic ground state among collinear orders", "method": {"name": "r²SCAN+U (U = 1 eV on Np)", "program": "dft", "known_error": "Our tests don't give its error for the magnetic order of a compound of Np or Pu, and it can choose the wrong order, or give one to a crystal that really has none."}, "notes": ["The moments are spins alone, and a site's is that within a sphere whose radius is about 0.4 of its atom's shortest bond.", "A label such as Np1 counts that element's sites, in the structure's order.", "The values with spin–orbit coupling rest on a further run, with no atom moved and the spins started along c. All the others leave it out. A small change in an actinide's spin doesn't show that the coupling matters little.", "The moments on neptunium are the spins alone, without the orbital moment, which opposes the spin and is usually as large or larger. The real moments on neptunium, and their order, may be quite different, or they may vanish.", "With spin–orbit coupling a gap in r²SCAN+U is usually too narrow, so it needn't be nearer the real one than the gap without.", "With a U, an order of the f orbitals can distort a crystal far more than it really does."], "caution": "Some of these results are doubtful; see the notes after them.", "structure": {"cell": {"a": 6.139, "b": 6.144, "c": 11.686, "alpha": 89.85, "beta": 74.94, "gamma": 89.98}, "sites": [["Rb", "2i", 0.0595, 0.25, 0.3804], ["Rb", "2i", 0.4404, 0.2495, 0.6193], ["Tl", "2i", 0.2505, 0.2505, 0.0001], ["Np", "2i", 0.1554, 0.7505, 0.188], ["Np", "2i", 0.3468, 0.7494, 0.8075], ["O", "2i", 0.0687, 0.7526, 0.3572], ["O", "2i", 0.1069, 0.9876, 0.8096], ["O", "2i", 0.1078, 0.512, 0.8099], ["O", "2i", 0.2466, 0.7484, 0.0102], ["O", "2i", 0.4152, 0.4892, 0.1898], ["O", "2i", 0.4163, 0.0134, 0.19], ["O", "2i", 0.434, 0.7493, 0.6334]], "relaxed_in": "r²SCAN+U (U = 1 eV on Np)", "starting_structure": "a calculated one from the Alexandria database"}, "values": {"magnetic_order": "antiferromagnetic", "kind_of_order_is_decided_in_this_method": true, "net_moment_μB_per_formula_unit": 0.0, "site_moments_μB": {"Np1": [1.66, -1.66], "Np2": [1.06, -1.06], "O4": [0.05, -0.05], "O1": [0.11, -0.11], "O7": [0.08, -0.08], "O3": [0.05, -0.05], "O6": [0.05, -0.05], "O2": [0.06, -0.06], "O5": [0.06, -0.06]}, "with_spin_orbit": {"sizes_of_spin_moments_μB": {"Np": {"from": 0.99, "to": 1.56}}}, "without_it_on_the_same_k_points": {"sizes_of_spin_moments_μB": {"Np": {"from": 1.06, "to": 1.66}}}, "list_of_orders_from_another_structure_or_filling": [{"order": "spins opposed in all of the Np–Np pairs at 4.26 Å, all at 4.33 Å and half at 7.63 Å", "energy_meV_per_magnetic_atom": -26}, {"order": "the ground state's order (spins opposed in all of the Np–Np pairs at 4.26 Å, none at 4.33 Å and all at 7.63 Å)", "energy_meV_per_magnetic_atom": -11.7}, {"order": "spins opposed in all of the Np–Np pairs at 4.26 Å, none at 4.33 Å and none at 7.63 Å", "energy_meV_per_magnetic_atom": -11.6}, {"order": "spins opposed in none of the Np–Np pairs at 4.26 Å, all at 4.33 Å and half at 7.63 Å", "energy_meV_per_magnetic_atom": -6.9}, {"order": "parallel spins", "energy_meV_per_magnetic_atom": 0}]}, "ground_state": {"method": "r²SCAN+U", "program": "dft", "energy_above_hull_meV_per_atom": 42}, "notes_on_the_results": {"notes": ["By their coarse meshes of k-points, the list's energies can be several meV off.", "The runs in the list of orders had another structure, spin state or filling of the orbitals than the ground state, so their energies don't measure the coupling of its spins.", "The crystal's structure is within 0.1 Å of space group Cmcm.", "The crystal's relaxation began in space group I4/mmm with 12 atoms in the primitive cell, and didn't keep that symmetry.", "Spins are opposed in all of the Np1–Np2 pairs at 4.29 Å and in none at 4.34 Å. The spins form alternating (001) layers, 4.3 to 7.0 Å apart. The pairs that O bridges at over 140° are Np–O–Np at 4.29 Å (179°), all opposed; and Np–O–Np at 4.34 Å (180°), all parallel.", "This is the lowest state found from nine collinear starts. The list's distances and energies, per Np, are from rougher runs with fewer k-points, on the structure to which parallel spins first relaxed. With the two compared states relaxed and with the full k-points, this state lies 9.0 meV per Np below parallel spins. The order that is lowest in the list ends 2.2 meV per Np above this one. The list leaves out further states, from −3.0 up. In the list, the states at −11.7, −11.6 and 0 are metals.", "Parallel spins gain 157 meV per Np by a distortion that changes the crystal's symmetry, to which an opposed order led, and the comparison allows for that. Much of that gain may come from another filling of the f orbitals, and not from the atoms' moves.", "The electrons with a U may settle in several states, and this is the lowest that a search found in this cell. The orbitals with a U have less symmetry than the starting structure, and the atoms were free to follow. A run that starts from free atoms' orbitals, with high parallel spins, ends instead in a metal. That lies 13 meV per atom above the lowest state that a search of the orbitals finds, with both on a starting guess that a learned potential had relaxed and DFT hadn't."]}}